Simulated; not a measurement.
{"formula": "CuPuZrS4", "space_group": "Imma", "property": "electric field gradients and quadrupole couplings", "method": {"name": "r²SCAN", "program": "dft", "known_error": "In our tests on 74 crystals, none a known magnet or with a U, 83 quadrupole couplings lay typically 10% from the measured ones, but small ones can be far off, and in four salts with nearly degenerate d orbitals Fe's Mössbauer splittings were mostly 1.6 to 3 times too large."}, "notes": ["The gradients are for atoms at rest. Vzz is the tensor's principal value of largest size. A coupling is the size of eQVzz/h, for the isotope's tabulated quadrupole moment Q (Stone, IAEA, INDC(NDS)-0833, 2021). A site's number counts its element's sites in the structure's order.", "Spin–orbit coupling is left out, which can move the gradients at and beside Pu. In our tests it moved some heavy elements' by next to nothing, and Bi's in Bi₂Se₃ by over half.", "The gradients are those of the magnetic state, whose order, uneven filling of the orbitals or slight distortion can give a site a gradient or an asymmetry that the structure's symmetry forbids. Where it makes a site's atoms differ, the largest is given. An NQR line leaves out the hyperfine field of that order, which would split it.", "The remaining notes are on the crystal's structure and ground state.", "A partly filled 5f shell has several states in r²SCAN, and a calculation can end in one that is up to 0.1 eV per atom above the lowest, with another gap and another ranking of the magnetic orders.", "r²SCAN puts the filled 5f levels of plutonium too high and the empty ones too low, which can close a gap, and then makes its magnetic order unreliable.", "r²SCAN can give a metal moments that are too large, or that the real one lacks, and can choose the wrong order."], "caution": "Some of these results are doubtful; see the notes after them.", "structure": {"cell": {"a": 7.444, "b": 7.75, "c": 10.793}, "sites": [["Cu", "4e", 0, 0.25, 0.6236], ["Pu", "4a", 0, 0, 0], ["Zr", "4c", 0.25, 0.25, 0.25], ["S", "8h", 0, 0.0143, 0.2562], ["S", "8i", 0.2413, 0.25, 0.4872]], "relaxed_in": "r²SCAN", "starting_structure": "a calculated one from the Alexandria database"}, "values": {"sites": {"Cu": {"Vzz_1e21_V_per_m2": -0.6, "asymmetry": 0.98, "isotope": "63Cu", "quadrupole_coupling_size_MHz": 3.2, "highest_NQR_line_MHz": 1.84}, "Pu": {"Vzz_1e21_V_per_m2": null}, "Zr": {"Vzz_1e21_V_per_m2": -3.87, "asymmetry": 0.73, "isotope": "91Zr", "quadrupole_coupling_size_MHz": 16.5, "highest_NQR_line_MHz": 4.56}, "S1": {"Vzz_1e21_V_per_m2": 4.16, "asymmetry": 0.62, "isotope": "33S", "quadrupole_coupling_size_MHz": 6.98, "highest_NQR_line_MHz": 3.71}, "S2": {"Vzz_1e21_V_per_m2": 4.43, "asymmetry": 0.25, "isotope": "33S", "quadrupole_coupling_size_MHz": 7.44, "highest_NQR_line_MHz": 3.76}}}, "ground_state": {"method": "r²SCAN", "program": "dft", "energy_above_hull_meV_per_atom": 53, "magnetic_order": "ferromagnetic", "kind_of_order_is_decided_in_this_method": false}, "notes_on_the_results": {"notes": ["In 10²¹ V/m², Vzz comes out as −14.2 (asymmetry 0.25) at Pu. That isn't given as a value, since the f shell may be partly filled, and this calculation can't be relied on for which of its orbitals are filled.", "By Löwdin's projections, Cu's d orbitals hold 9.78 electrons, and dxy + dx²−y² − (dxz + dyz)/2 − dz² is −0.01, with z along the axis of Vzz. These counts move charge from anions to cations, so they compare only between sites with like neighbours, and to about 0.03 electron. A positive imbalance makes Vzz more positive, but uneven p orbitals, which aren't counted, often outweigh it.", "At Zr, S1 and S2, a coarser mesh of k-points may change the gradient by up to a quarter, or by 0.04 × 10²¹ V/m² where it is small.", "Where the asymmetry is near 1, Vzz's sign and axis say little.", "The remaining notes are on the crystal's structure and ground state.", "The ground state's moments on plutonium are the spins alone, without the orbital moments that spin–orbit coupling brings. The real moments on plutonium, and their order, may be quite different, or they may vanish.", "The magnetic order is undecided, since the states that were compared may fill their orbitals differently.", "Spin–orbit coupling takes the ground state's density of states at the Fermi level from 0.21 to 0.27 per eV per atom."]}, "run_times": {"this_property": ["r²SCAN single point with electric field gradients, 2 runs (14 atoms, spin-polarised): 4.7 min (300 k-points) and 5.0 min (576 k-points) on 16 vCPUs (Intel Xeon).", "r²SCAN single point (14 atoms, 300 k-points, spin-polarised): 5.0 min on 16 vCPUs (Intel Xeon).", "Together these used 3.9 vCPU-hours."]}}